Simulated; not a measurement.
{"material": "IrTe₂ on GaN(0001)", "family": "contacts to nitride semiconductors", "design": {"semiconductor": "GaN", "face": "(0001)", "contact": "IrTe2"}, "name": "IrTe₂ on GaN(0001)", "semiconductor": "GaN", "semiconductor_face": "(0001)", "contact": "IrTe2", "contact_structure": "relaxed from COD 9009106", "contact_space_group": "P-3m1", "spin": "none, so any magnetic order is left out", "terminating_element": null, "segregated_element": null, "method": "Periodic cells of alternating semiconductor and contact, each with two interfaces and its own orientation of the contact, which takes the strain. The learned potential PET-MAD chose each cell's endings and arrangement. Our DFT code then relaxed all but the semiconductor's middle in r²SCAN (PAW, 480 eV). A barrier joins r²SCAN's Fermi level to the bulk's HSE06 band edges through the electrostatic potential in that middle, with spin–orbit coupling in the valence edge. It is the named face's, and the interface energy is the mean of that face's and the opposite one's. The interface energy is against the bulk semiconductor and the strained contact, whose strain energy is the learned potential's, at the chemical potentials given, which are in the middle of any range that is left free, and against the pure element for any added atoms. That with no reservoir has each cell at the potentials that favour it least, of those that the two crystals allow. A relaxation has settled once its forces are under 0.12 eV/Å and the next step promises under 0.03 eV, or once they are under 0.35 eV/Å and two steps have gained under 0.03 eV.", "check_against_measurements": {"summary": "This method failed its comparison with measurements on such contacts. Against published electron barriers of 13 contacts on GaN and AlN, it was 1.16 eV off (root mean square), though studies of n-type and p-type layers differ by more than that among themselves. Within one study, the difference between two contacts was 1.00 eV off, which is worse than the 0.42 eV of predicting none. AlGaN₂, BN, most compounds and interface energies are unchecked. That comparison came before the search was made to favour stoichiometric faces, and a rerun of most of its cases was still worse than predicting none. The calculated gaps of GaN and AlN are 3.15 and 5.61 eV, against a measured 3.43 (Liu et al., MRS Proceedings) and 6.02 (Physical Review B 82, 075208, 2010). So these values are this method's, and aren't known to be a real contact's.", "properties": {}}, "notes": ["with one cell, the barrier is that of the arrangement found, and another search could give a different one", "on this polar face the barrier is rough, as the potential's slope in the semiconductor's middle is followed in a straight line to the face", "every interface is clean and at 0 K; the search lets the outer 3 to 4 Å of each crystal mix, which for a reactive metal can take up most or all of the contact, as that may be only 11 Å thick", "the search is short and can miss the lowest arrangement, and the barriers have no image lowering or band bending", "the k-mesh is shifted to leave out the zone's centre, so states at a band's very edge aren't sampled; a negative barrier means that the Fermi level lies in the band, and its size is rough", "VASP supplied the band edges' small steps from the k-mesh to the true extrema, and the spin–orbit shift", "in choosing the cells, any more or less N than a stoichiometric face has was priced at whichever end of the semiconductor's range of chemical potentials favours it least", "the search could add or remove outer atoms, so the element that meets the contact needn't be the one that usually ends this face"], "electron_barrier_eV": 0.9, "hole_barrier_eV": 2.25, "hse06_band_gap_eV": 3.15, "interface_energy_J_per_m2": 1.27, "interface_energy_with_no_reservoir_J_per_m2": 1.65, "values_are": "means over the cells", "cells_without_a_result": 0, "barrier_standard_error_eV": 0.27, "barrier_standard_error_is": "from the 0.27 eV by which such a contact's cells usually scatter", "chemical_potentials_against_the_elements_eV": {"Ga": -0.65, "N": -0.65, "Ir": -0.46, "Te": -0.23}, "cells": [{"contact_face": "(0001)", "contact_strains_percent": [6.6, 6.6], "area_angstrom2": 61.6, "formula": "Ga58Ir9N56Te25", "electron_barrier_eV": 0.9, "hole_barrier_eV": 2.25, "interface_energy_J_per_m2": 1.27, "rough_electron_barrier_at_the_opposite_face_eV": 2.03, "k_mesh": [4, 4, 1], "largest_force_eV_per_angstrom": 0.108, "relaxation_settled": true, "thickest_mixed_layer_angstrom": 0.0, "contact_atoms": 34, "contact_atoms_over_3.6_angstrom_from_the_semiconductors": 24, "structure_from_the_learned_potential": {"lattice_angstrom": [[-1.594, 8.284, 0.0], [-6.377, -5.523, 0.0], [1.007, -4.353, 37.385]], "species": ["Te", "Te", "Te", "Te", "Te", "Te", "Te", "Te", "Ga", "Ga", "N", "N", "N", "N", "N", "N", "N", "Ga", "Ga", "Ga", "Ga", "Ga", "Ga", "Ga", "N", "N", "N", "N", "N", "N", "N", "Ga", "Ga", "Ga", "Ga", "Ga", "Ga", "Ga", "N", "N", "N", "N", "N", "N", "N", "Ga", "Ga", "Ga", "Ga", "Ga", "Ga", "Ga", "N", "N", "N", "N", "N", "N", "N", "Ga", "Ga", "Ga", "Ga", "Ga", "Ga", "Ga", "N", "N", "N", "N", "N", "N", "N", "Ga", "Ga", "Ga", "Ga", "Ga", "Ga", "Ga", "N", "N", "N", "N", "N", "N", "N", "Ga", "Ga", "Ga", "Ga", "Ga", "Ga", "Ga", "N", "N", "N", "N", "N", "N", "N", "Ga", "Ga", "Ga", "Ga", "Ga", "Ga", "Ga", "N", "N", "N", "N", "N", "N", "N", "Ga", "Ga", "Ga", "Ga", "Ga", "Ga", "Ga", "Te", "Te", "Te", "Te", "Te", "Ir", "Te", "Te", "Te", "Te", "Ir", "Ir", "Ir", "Ir", "Te", "Te", "Te", "Te", "Te", "Te", "Te", "Te", "Ir", "Ir", "Ir", "Ir"], "cartesian_positions_angstrom": [[-6.208, -1.967, -13.64], [-3.815, 4.938, -13.487], [-3.002, 0.802, -13.483], [-7.008, 2.17, -13.481], [-4.299, 4.863, -10.368], [-5.722, -1.638, -10.81], [-2.916, 1.494, -10.277], [-6.755, 1.962, -10.246], [-1.68, 4.996, -9.955], [-6.67, -4.048, -9.93], [-1.591, 4.637, -8.067], [-6.39, -3.719, -8.056], [-6.406, 1.87, -8.079], [-4.729, 4.618, -8.152], [-3.156, 1.829, -8.116], [-4.817, -0.934, -8.09], [-1.573, -0.92, -7.99], [-3.189, -0.082, -7.535], [-4.765, 2.776, -7.539], [-4.777, -2.741, -7.527], [-1.585, 2.785, -7.453], [-3.184, 5.589, -7.412], [-6.328, -0.012, -7.452], [-0.063, -0.025, -7.364], [-4.774, -2.774, -5.537], [-6.382, 0.009, -5.498], [-3.2, 0.008, -5.513], [-4.777, 2.76, -5.561], [0.014, 0.005, -5.438], [-1.592, 2.768, -5.51], [-3.194, 5.508, -5.467], [-6.365, -3.671, -4.868], [-1.594, 4.609, -4.863], [-4.775, -0.924, -4.889], [-6.362, 1.843, -4.865], [-1.611, -0.914, -4.875], [-3.191, 1.831, -4.884], [-4.788, 4.592, -4.876], [-6.377, -3.682, -2.917], [-1.594, 4.602, -2.917], [-4.783, -0.92, -2.917], [-6.377, 1.841, -2.917], [-1.594, -0.92, -2.917], [-3.188, 1.841, -2.917], [-4.783, 4.602, -2.917], [-4.783, -2.761, -2.277], [-6.377, 0.0, -2.277], [-3.188, 0.0, -2.277], [-4.783, 2.761, -2.277], [0.0, 0.0, -2.277], [-1.594, 2.761, -2.277], [-3.188, 5.522, -2.277], [-4.783, -2.761, -0.32], [-6.377, 0.0, -0.32], [-3.188, 0.0, -0.32], [-4.783, 2.761, -0.32], [0.0, 0.0, -0.32], [-1.594, 2.761, -0.32], [-3.188, 5.522, -0.32], [-6.377, -3.682, 0.32], [-1.594, 4.602, 0.32], [-4.783, -0.92, 0.32], [-6.377, 1.841, 0.32], [-1.594, -0.92, 0.32], [-3.188, 1.841, 0.32], [-4.783, 4.602, 0.32], [-6.377, -3.682, 2.277], [-1.594, 4.602, 2.277], [-4.783, -0.92, 2.277], [-6.377, 1.841, 2.277], [-1.594, -0.92, 2.277], [-3.188, 1.841, 2.277], [-4.783, 4.602, 2.277], [-4.783, -2.761, 2.917], [-6.377, 0.0, 2.917], [-3.188, 0.0, 2.917], [-4.783, 2.761, 2.917], [0.0, 0.0, 2.917], [-1.594, 2.761, 2.917], [-3.188, 5.522, 2.917], [-4.785, -2.76, 4.877], [-6.374, -0.001, 4.879], [-3.189, 0.001, 4.876], [-4.785, 2.76, 4.879], [-0.0, -0.006, 4.874], [-1.601, 2.762, 4.88], [-3.188, 5.522, 4.876], [-6.381, -3.687, 5.491], [-1.592, 4.606, 5.506], [-4.778, -0.918, 5.508], [-6.377, 1.838, 5.508], [-1.598, -0.92, 5.503], [-3.194, 1.838, 5.511], [-4.782, 4.603, 5.498], [-6.391, -3.697, 7.447], [-1.601, -0.922, 7.46], [-4.787, 4.611, 7.458], [-1.586, 4.612, 7.475], [-6.376, 1.835, 7.477], [-4.769, -0.922, 7.476], [-3.202, 1.838, 7.483], [-1.596, 2.763, 8.059], [-4.805, -2.772, 8.061], [-4.794, 2.783, 8.086], [-1.606, 8.27, 8.086], [-6.354, -0.005, 8.1], [-3.194, 5.532, 8.092], [-3.174, -0.006, 8.126], [-4.853, -2.788, 10.01], [-1.602, 2.767, 10.026], [-3.19, 5.524, 10.041], [-1.599, 8.251, 10.036], [-4.803, 2.818, 10.067], [-6.321, -0.015, 10.095], [-3.147, 0.007, 10.109], [-1.589, 4.608, 10.63], [-3.208, 1.87, 10.63], [-6.425, -3.728, 10.652], [-6.374, 1.85, 10.664], [-4.813, 4.679, 10.701], [-4.718, -0.97, 10.72], [-1.551, -0.954, 10.879], [-3.658, -2.13, 13.019], [-3.31, 2.365, 13.242], [-1.632, 4.754, 13.273], [-0.668, 1.339, 13.321], [-6.48, 1.847, 13.315], [-2.787, 7.088, 13.364], [-2.829, 7.036, 16.202], [-5.989, 4.231, 16.349], [-5.195, 0.137, 16.349], [-2.021, 2.886, 16.465], [-3.607, -1.725, 17.486], [-0.416, 1.022, 17.51], [-4.409, 2.416, 17.573], [-1.215, 5.212, 17.503], [-2.804, 0.542, 18.731], [-5.983, -2.17, 18.708], [-3.608, 4.756, 18.728], [-6.817, 1.963, 18.733], [-2.836, 7.018, 21.443], [-5.981, 4.296, 21.446], [-2.011, 2.887, 21.473], [-5.173, 0.102, 21.441], [-3.6, -1.716, 22.707], [-0.431, 1.063, 22.701], [-4.384, 2.432, 22.686], [-1.22, 5.162, 22.703]]}, "structure_relaxed_in_r2scan": {"lattice_angstrom": [[-1.594, 8.284, 0.0], [-6.377, -5.523, 0.0], [1.036, -4.314, 37.473]], "species": ["Te", "Te", "Te", "Te", "Te", "Te", "Te", "Te", "Ga", "Ga", "N", "N", "N", "N", "N", "N", "N", "Ga", "Ga", "Ga", "Ga", "Ga", "Ga", "Ga", "N", "N", "N", "N", "N", "N", "N", "Ga", "Ga", "Ga", "Ga", "Ga", "Ga", "Ga", "N", "N", "N", "N", "N", "N", "N", "Ga", "Ga", "Ga", "Ga", "Ga", "Ga", "Ga", "N", "N", "N", "N", "N", "N", "N", "Ga", "Ga", "Ga", "Ga", "Ga", "Ga", "Ga", "N", "N", "N", "N", "N", "N", "N", "Ga", "Ga", "Ga", "Ga", "Ga", "Ga", "Ga", "N", "N", "N", "N", "N", "N", "N", "Ga", "Ga", "Ga", "Ga", "Ga", "Ga", "Ga", "N", "N", "N", "N", "N", "N", "N", "Ga", "Ga", "Ga", "Ga", "Ga", "Ga", "Ga", "N", "N", "N", "N", "N", "N", "N", "Ga", "Ga", "Ga", "Ga", "Ga", "Ga", "Ga", "Te", "Te", "Te", "Te", "Te", "Ir", "Te", "Te", "Te", "Te", "Ir", "Ir", "Ir", "Ir", "Te", "Te", "Te", "Te", "Te", "Te", "Te", "Te", "Ir", "Ir", "Ir", "Ir"], "cartesian_positions_angstrom": [[-6.223, -1.985, -13.653], [-3.819, 4.923, -13.507], [-3.013, 0.791, -13.528], [-7.018, 2.166, -13.522], [-4.306, 4.805, -10.315], [-5.728, -1.6, -10.812], [-2.897, 1.512, -10.254], [-6.758, 1.984, -10.241], [-1.685, 5.045, -9.941], [-6.644, -4.009, -9.935], [-1.594, 4.644, -8.062], [-6.39, -3.711, -8.055], [-6.408, 1.871, -8.091], [-4.726, 4.615, -8.149], [-3.153, 1.82, -8.127], [-4.817, -0.933, -8.094], [-1.585, -0.923, -8.0], [-3.199, -0.086, -7.522], [-4.767, 2.767, -7.537], [-4.777, -2.736, -7.525], [-1.583, 2.788, -7.453], [-3.182, 5.587, -7.402], [-6.33, -0.012, -7.454], [-0.066, -0.023, -7.377], [-4.774, -2.776, -5.534], [-6.381, 0.009, -5.496], [-3.199, 0.006, -5.509], [-4.776, 2.756, -5.562], [0.009, 0.002, -5.445], [-1.593, 2.768, -5.509], [-3.194, 5.51, -5.459], [-6.367, -3.673, -4.872], [-1.593, 4.608, -4.864], [-4.778, -0.926, -4.891], [-6.364, 1.842, -4.87], [-1.611, -0.915, -4.873], [-3.191, 1.833, -4.886], [-4.789, 4.59, -4.878], [-6.377, -3.682, -2.917], [-1.594, 4.602, -2.917], [-4.783, -0.92, -2.917], [-6.377, 1.841, -2.917], [-1.594, -0.92, -2.917], [-3.188, 1.841, -2.917], [-4.783, 4.602, -2.917], [-4.783, -2.761, -2.277], [-6.377, 0.0, -2.277], [-3.188, 0.0, -2.277], [-4.783, 2.761, -2.277], [0.0, 0.0, -2.277], [-1.594, 2.761, -2.277], [-3.188, 5.522, -2.277], [-4.783, -2.761, -0.32], [-6.377, 0.0, -0.32], [-3.188, 0.0, -0.32], [-4.783, 2.761, -0.32], [0.0, 0.0, -0.32], [-1.594, 2.761, -0.32], [-3.188, 5.522, -0.32], [-6.377, -3.682, 0.32], [-1.594, 4.602, 0.32], [-4.783, -0.92, 0.32], [-6.377, 1.841, 0.32], [-1.594, -0.92, 0.32], [-3.188, 1.841, 0.32], [-4.783, 4.602, 0.32], [-6.377, -3.682, 2.277], [-1.594, 4.602, 2.277], [-4.783, -0.92, 2.277], [-6.377, 1.841, 2.277], [-1.594, -0.92, 2.277], [-3.188, 1.841, 2.277], [-4.783, 4.602, 2.277], [-4.783, -2.761, 2.917], [-6.377, 0.0, 2.917], [-3.188, 0.0, 2.917], [-4.783, 2.761, 2.917], [0.0, 0.0, 2.917], [-1.594, 2.761, 2.917], [-3.188, 5.522, 2.917], [-4.786, -2.76, 4.875], [-6.376, -0.002, 4.877], [-3.191, 0.001, 4.875], [-4.787, 2.759, 4.877], [-0.001, -0.007, 4.873], [-1.603, 2.761, 4.878], [-3.189, 5.521, 4.874], [-6.384, -3.688, 5.49], [-1.594, 4.605, 5.505], [-4.781, -0.92, 5.508], [-6.378, 1.836, 5.508], [-1.599, -0.922, 5.5], [-3.197, 1.838, 5.51], [-4.785, 4.602, 5.498], [-6.396, -3.698, 7.439], [-1.604, -0.926, 7.451], [-4.792, 4.607, 7.452], [-1.59, 4.61, 7.468], [-6.376, 1.833, 7.47], [-4.774, -0.923, 7.47], [-3.206, 1.839, 7.476], [-1.6, 2.761, 8.065], [-4.809, -2.775, 8.067], [-4.797, 2.781, 8.095], [-1.608, 8.267, 8.084], [-6.36, -0.008, 8.105], [-3.199, 5.527, 8.095], [-3.176, -0.008, 8.122], [-4.857, -2.786, 10.012], [-1.608, 2.761, 10.023], [-3.196, 5.517, 10.037], [-1.598, 8.251, 10.021], [-4.806, 2.817, 10.073], [-6.334, -0.015, 10.09], [-3.151, 0.003, 10.089], [-1.596, 4.601, 10.642], [-3.211, 1.863, 10.632], [-6.43, -3.732, 10.652], [-6.38, 1.849, 10.675], [-4.821, 4.688, 10.712], [-4.725, -0.96, 10.719], [-1.545, -0.956, 10.868], [-3.684, -2.033, 13.02], [-3.283, 2.245, 13.258], [-1.692, 4.716, 13.291], [-0.619, 1.312, 13.315], [-6.482, 1.811, 13.314], [-2.788, 7.054, 13.335], [-2.809, 7.037, 16.212], [-5.982, 4.253, 16.347], [-5.194, 0.123, 16.341], [-2.002, 2.878, 16.478], [-3.595, -1.718, 17.47], [-0.396, 1.047, 17.493], [-4.398, 2.417, 17.506], [-1.2, 5.205, 17.492], [-2.796, 0.537, 18.769], [-5.958, -2.172, 18.749], [-3.604, 4.754, 18.748], [-6.801, 1.968, 18.764], [-2.818, 7.049, 21.497], [-5.971, 4.315, 21.509], [-1.996, 2.898, 21.525], [-5.162, 0.13, 21.48], [-3.59, -1.696, 22.737], [-0.406, 1.078, 22.732], [-4.387, 2.441, 22.725], [-1.205, 5.175, 22.741]]}}], "notes_on_the_results": {"notes": ["the search could add or remove atoms at the chemical potentials given, as if from a reservoir, and the interface energy includes what that gained; had the two crystals been their only source, with pure elements left over, the same cells would give 1.65 J/m², or less if those elements reacted in turn"]}, "run_times": ["structure search with the learned potential PET-MAD, 2 runs (89 to 148 atoms): 489 to 561 s each on 16 vCPUs (AMD EPYC, Intel Xeon).", "r²SCAN relaxation in our DFT code (148 atoms): 103 s on 16 vCPUs (AMD EPYC).", "r²SCAN single point in our DFT code (148 atoms): 798 s on 16 vCPUs (AMD EPYC)."]}